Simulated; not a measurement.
{"formula": "Sr6N3BrF2", "space_group": "P-3m1", "property": "relaxed structure and formation energy", "method": {"name": "r²SCAN", "program": "dft", "known_error": "On compounds other than oxides and halides in our tests, it missed measured formation enthalpies by 0.06 eV per atom and volumes by 1.6% on average. Its competing phases and elements may have used any of our builds. Put on one zero, their energies agreed within 0.13 meV per atom in nine of ten, but about one magnetic run in fifty ended in another state."}, "notes": ["A learned potential took the relaxation's first steps, and DFT finished it. No distortion of lower symmetry was looked for, except any that an order of spins or orbitals brings, so the crystal may be unstable against one.", "The hull is built from a list of measured and predicted phases of these elements, in the same method. Most of those were relaxed by a learned potential and then loosely by DFT, which in a few left the potential's cell as it was.", "A label such as Sr1 counts that element's sites, in the structure's order.", "Our list of phases has no other structure of this formula, so none was compared.", "The gap in r²SCAN is typically 20 to 30% too narrow, by our tests."], "values": {"formation_energy_eV_per_atom": -1.881, "energy_above_hull_meV_per_atom": 6, "cohesive_energy_eV_per_atom": 4.23, "band_gap_eV": 1.99, "gap_is_direct": false, "least_direct_gap_eV": 2.13, "density_g_per_cm3": 4.6, "volume_Å3_per_atom": 20.65, "magnetic_order": "none", "dimensions_of_bonding": 3, "is_polar": false, "nearest_neighbours_Å": {"Sr–N": 2.59, "Sr–F": 2.77, "Sr–Br": 3.24}, "neighbours": {"Sr1 and Sr2": "3 N at 2.59 Å and 3 F at 2.77 Å [SrN₃F₃ octahedron, angles 87 to 95°]", "Sr3": "3 N at 2.59 Å and 3 Br at 3.24 Å [SrN₃Br₃ octahedron, angles 72 to 95°]", "N1 and N2": "6 Sr at 2.59 Å", "Br": "6 Sr at 3.24 Å", "F": "6 Sr at 2.77 Å"}, "shortest_distances_of_other_pairs_Å": {"Sr–Sr": 3.49}, "lowest_mixture_of_other_formulas": [{"formula": "Sr2NF", "space_group": "R-3m", "share_of_atoms": 0.667, "formation_energy_eV_per_atom": -2.072, "structure_is_by_analogy": true}, {"formula": "Sr2NBr", "space_group": "R-3m", "share_of_atoms": 0.333, "formation_energy_eV_per_atom": -1.519, "structure_is_from": "the Materials Project"}], "energy_above_that_mixture_meV_per_atom": 6}, "structure": {"cell": {"a": 3.828, "c": 19.527}, "sites": [["Sr", "2c", 0, 0, 0.2402], ["Sr", "2d", "1/3", "2/3", 0.0693], ["Sr", "2d", "1/3", "2/3", 0.6212], ["N", "1a", 0, 0, 0], ["N", "2d", "1/3", "2/3", 0.3095], ["Br", "1b", 0, 0, 0.5], ["F", "2d", "1/3", "2/3", 0.8452]], "relaxed_in": "r²SCAN", "before_relaxation": {"source": "a calculated one, made by putting other elements into a structure from the Materials Project or the Crystallography Open Database and relaxing it with the learned potential PET-OMat", "space_group": "P-3m1", "cell": {"a": 3.853, "c": 19.818}, "sites": [["Sr", "2c", 0, 0, 0.2419], ["Sr", "2d", "1/3", "2/3", 0.0685], ["Sr", "2d", "1/3", "2/3", 0.6207], ["N", "1a", 0, 0, 0], ["N", "2d", "1/3", "2/3", 0.3105], ["Br", "1b", 0, 0, 0.5], ["F", "2d", "1/3", "2/3", 0.8447]]}}, "notes_on_the_results": {"notes": ["Through their 3 N and 3 F, Sr1 and Sr2 each share edges with 12 Sr, and corners with 6 Sr (Sr–N/F–Sr 180°). Through its 3 N and 3 Br, Sr3 shares edges with 12 Sr, and corners with 6 Sr (Sr–N/Br–Sr 180°).", "The formation energy is relative to fcc Sr (ferromagnetic in r²SCAN, unlike the real metal; the moments lower that metal by about 8 meV per Sr atom), N₂ molecules, solid Br₂ and F₂ molecules.", "No moments survive from a start with parallel spins.", "The band gap is indirect, from M to Γ. The least direct gap lies at Γ."]}, "run_times": {"relaxation_and_ground_state": ["The learned potential PET-MAD, first guess at the structure, which DFT may not use (12 atoms): 11 s on 4 vCPUs (AMD EPYC).", "r²SCAN single point, 2 runs (12 atoms): 15 s (200 k-points) and 18 s (36 k-points, spin-polarised) on 4 vCPUs (Intel Xeon).", "r²SCAN relaxation (12 atoms, 36 k-points, 6 steps): 21 s on 4 vCPUs (Intel Xeon).", "r²SCAN single point with band energies, 2 runs (12 atoms, 36 k-points): 12 s (bands at 8 k-points) and 18 s (bands at 38 k-points) on 4 vCPUs (Intel Xeon).", "Together these used 6.3 vCPU-minutes."]}}